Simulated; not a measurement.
{"formula": "AgAuIn", "space_group": "P4/nmm", "property": "electric field gradients and quadrupole couplings", "method": {"name": "r²SCAN", "program": "dft", "known_error": "These runs use's own PAW data, which differ from the ground state's."}, "notes": ["The gradients are for atoms at rest. Vzz is the tensor's principal value of largest size. A coupling is the size of eQVzz/h, for the isotope's tabulated quadrupole moment Q (Stone, IAEA, INDC(NDS)-0833, 2021).", "Spin–orbit coupling is left out, which can move the gradients at and beside Au and In. In our tests it moved some heavy elements' by next to nothing, and Bi's in Bi₂Se₃ by over half."], "caution": "Some of these results are doubtful; see the notes after them.", "values": {"sites": {"Ag": {"Vzz_1e21_V_per_m2": -5.7, "asymmetry": 0.0}, "Au": {"Vzz_1e21_V_per_m2": -12.6, "asymmetry": 0.0, "Vzz_axis": "along c (along its bonds to Ag and In)", "isotope": "197Au", "quadrupole_coupling_size_MHz": 167, "highest_NQR_line_MHz": 83.3}, "In": {"Vzz_1e21_V_per_m2": -9.41, "asymmetry": 0.0, "isotope": "115In", "quadrupole_coupling_size_MHz": 176, "highest_NQR_line_MHz": 29.3}}}, "structure": {"origin_choice": 2, "cell": {"a": 3.671, "c": 8.65}, "sites": [["Ag", "2c", 0.25, 0.25, 0.0751], ["Au", "2c", 0.25, 0.25, 0.4099], ["In", "2c", 0.25, 0.25, 0.7424]], "relaxed_in": "r²SCAN", "starting_structure": "a calculated one from the Alexandria database"}, "ground_state": {"method": "r²SCAN", "program": "dft", "energy_above_hull_meV_per_atom": 86, "magnetic_order": "none"}, "notes_on_the_results": {"notes": ["By Löwdin's projections in the DFT code, Au's d orbitals hold 9.70 electrons, and dxy + dx²−y² − (dxz + dyz)/2 − dz² is +0.01, with z along the axis of Vzz. These counts move charge from anions to cations, so they compare only between sites with like neighbours, and to about 0.03 electron. A positive imbalance makes Vzz more positive, but uneven p orbitals, which aren't counted, often outweigh it.", "The gradient at Au is less sure than the known error says. Those of linear gold(I) were 11 to 38% too small, and those of square-planar gold(III) up to 1.9 mm/s off, most of all where the measured one is near zero.", "At Ag and In, a coarser mesh of k-points may change the gradient by up to a quarter, or by 0.04 × 10²¹ V/m² where it is small.", "The remaining notes are on the crystal's structure and ground state.", "Another structure of this formula, one from Alexandria in space group I4mm, lies 23 meV per atom below the crystal."]}, "run_times": {"this_property": ["r²SCAN single point with electric field gradients (6 atoms, 3,388 k-points): 53 s on 4 vCPUs (Intel Xeon).", "r²SCAN single point with electric field gradients on a coarser k-mesh as a check (6 atoms, 1,620 k-points): 25 s on 4 vCPUs (Intel Xeon).", "r²SCAN single point (6 atoms, 768 k-points): 13 s on 4 vCPUs (AMD EPYC).", "Together these used 6.1 vCPU-minutes."]}}